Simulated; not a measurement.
{"formula": "Ti6GaAs2", "space_group": "P-62m", "property": "plasma frequency and Fermi velocity", "method": {"name": "r²SCAN", "program": "The DFT code and BoltzTraP2 26.3.1", "known_error": "In our tests on 28 metals, its plasma frequencies missed the measured ones by 13% in the median and were mostly too high, most of all in the magnets Fe and FeSn, at 1.7 and 2.6 times the measured."}, "notes": ["BoltzTraP2 interpolated the bands from 140 irreducible k-points. The sums over the Fermi surface are at 300 K, without spin–orbit coupling. The plasma frequency is Drude's, unscreened. All electrons are taken to have one mean free path λ, which isn't calculated. Correlations that make electrons heavier are left out."], "values": {"plasma_frequency_eV": 2.15, "rms_fermi_velocity_1e5_m_per_s": 2.92, "resistivity_times_mean_free_path_1e-16_ohm_m2": 31.5, "lowest_plasma_frequency_eV": 1.53, "highest_plasma_frequency_eV": 3.03, "resistivity_times_mean_free_path_along_best_axis_1e-16_ohm_m2": 16.3, "resistivity_times_mean_free_path_along_worst_axis_1e-16_ohm_m2": 59.2}, "structure": {"cell": {"a": 6.837, "c": 3.59}, "sites": [["Ti", "3f", 0.4098, 0, 0], ["Ti", "3g", 0.7456, 0, 0.5], ["Ga", "1a", 0, 0, 0], ["As", "2d", "1/3", "2/3", 0.5]], "relaxed_in": "r²SCAN", "starting_structure": "a calculated one from the Open Quantum Materials Database"}, "ground_state": {"method": "r²SCAN", "program": "dft", "energy_above_hull_meV_per_atom": 4, "magnetic_order": "none"}, "notes_on_the_results": {"notes": ["The plasma frequency is 1.53 eV in the ab plane and 3.03 along c, with a root mean square of 2.15. On their own k-mesh, these sums have 0.34 states per eV and atom at the Fermi level.", "The resistivity times λ is 59.2 × 10⁻¹⁶ Ω m² in the ab plane and 16.3 along c, with a harmonic mean of 31.5."]}, "run_times": {"this_property": ["r²SCAN single point with band energies, 2 runs (9 atoms, 396 k-points): 24 s (bands at 56 k-points) and 35 s (bands at 140 k-points) on 4 vCPUs (AMD EPYC).", "r²SCAN single point with band energies (9 atoms, 396 k-points, bands at 320 k-points): 14 s on 16 vCPUs (AMD EPYC).", "BoltzTraP2, band interpolation and Boltzmann transport, 2 runs (9 atoms, 6 bands): 4 s (56 irreducible k-points) and 4 s (140 irreducible k-points) on 4 vCPUs (AMD EPYC).", "Together these used 8.2 vCPU-minutes."]}}